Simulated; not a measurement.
{"formula": "Ho2Te4O11", "space_group": "C2/c", "property": "band gap", "method": {"name": "HSE06, without phonons or spin–orbit coupling, but for the values that name the coupling", "program": "our DFT code"}, "notes": ["HSE06's band edges were sought on its k-mesh, at points where the ground state's bands lie at or near their edges, and where its own levels pointed to a narrower gap. So a place that symmetry doesn't fix is usually taken from those bands, and is only rough.", "Real 4f levels can lie within the gap, and absorb light below it.", "Coordinates of k are in the reciprocal axes of the conventional cell.", "The remaining notes are on the crystal's structure and ground state.", "Ho is calculated as trivalent, with its 4f electrons held in the core, so their moment and levels are left out. Its PAW file is pslibrary's, regenerated with an added f projector that was set by agreement with VASP.", "The ground state's values with spin–orbit coupling are our DFT code's without it, plus the changes that VASP finds in r²SCAN, since our DFT code can't add it with our PAW files that hold 4f electrons in the core."], "values": {"band_gap_eV": 4.63, "gap_type": "indirect", "valence_top_at": "Γ", "conduction_bottom_at": "near k = (1, 0.4, 0)", "least_direct_gap_eV": 4.72, "least_direct_gap_at": "near k = (1, 0.4, 0)", "band_gap_with_spin_orbit_eV": 4.6, "least_direct_gap_with_spin_orbit_eV": 4.69}, "structure": {"cell": {"a": 12.348, "b": 5.107, "c": 16.091, "beta": 105.7}, "sites": [["Ho", "8f", 0.1185, 0.2485, 0.0363], ["Te", "8f", 0.1213, 0.2202, 0.698], ["Te", "8f", 0.1285, 0.219, 0.3747], ["O", "4e", 0, 0.6513, 0.25], ["O", "8f", 0.0236, 0.0806, 0.5949], ["O", "8f", 0.0702, 0.3914, 0.4557], ["O", "8f", 0.1467, 0.4433, 0.1664], ["O", "8f", 0.208, 0.0461, 0.947], ["O", "8f", 0.2464, 0.0629, 0.6257]], "relaxed_in": "r²SCAN", "starting_structure": "a measured one from the Crystallography Open Database"}, "ground_state": {"method": "r²SCAN", "program": "our DFT code", "energy_above_hull_meV_per_atom": 0, "band_gap_eV": 3.81, "band_gap_with_spin_orbit_eV": 3.78, "magnetic_order_without_4f_moments": "none"}, "notes_on_the_results": {"notes": ["The gap with spin–orbit coupling is HSE06's, less the 0.03 eV that the coupling takes from the gap in VASP's r²SCAN on this structure. That is only an estimate. The least direct gap with it is estimated in the same way. The coupling can't be added in our DFT code, since our PAW files with 4f electrons in the core are only scalar-relativistic."], "on_the_method": {"known_error": "In our tests on crystals other than halides to which it gave 4 to 6 eV, HSE06 missed 14 measured band gaps by 0.4 eV on average, nearly always too narrow, and 28 edges of absorption by as much, either way."}}, "run_times": {"this_property": ["Our DFT code, HSE06 single point with band energies (34 atoms, 15 k-points, bands at 8 k-points): 4.3 min on 16 vCPUs (AMD EPYC)."]}}